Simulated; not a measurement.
{"material": "amorphous Ge₃₃Se₅₇Te₁₀", "family": "infrared chalcogenide glasses", "design": {"base": "Se", "second": "Te", "second_percent": 10, "third": "Ge", "third_percent": 33, "fourth": null, "fourth_percent": 0}, "nominal_atomic_percent": {"Ge": 33.0, "Se": 57.0, "Te": 10.0}, "method": "One cell of this glass, which learned potentials quenched from the melt and DFT then relaxed. One cell's values scatter about the glass's. The melts were cooled under a load, which was chosen to bring six trial glasses near their measured densities. So fast a quench leaves more disorder than a real glass has, and the composition may really crystallise or unmix. VASP then calculated the cells in r²SCAN+rVV10 at one k-point, without spin. A cell counts as relaxed if no force is over 0.15 eV/Å. A learned potential proposes how the ions follow a strain or a field, and directions in which it slides are pinned. That can leave one cell's modulus a fifth too high. The moduli are Voigt's averages, an upper bound. Neighbours are counted within 0.4 Å of the sum of their covalent radii but not across four-membered rings, and their means are over the atoms. The mean bond length averages each kind of bond's median. The formation energy is from the elements' crystals and molecules, whose runs had their own cutoff and k-meshes, with no correction. The electrons' responses are plain r²SCAN's. The spectrum is of independent electrons on a finer mesh, with the empty bands raised by HSE06's shift. Tauc's line is fitted where α is 100,000 to 400,000 per cm. The index is at 1550 nm, from that spectrum alone. The index leaves out the defects' absorption, below the Tauc gap or under 0.25 eV in r²SCAN. A nearly gapless cell's index can be a fifth from the others'.", "check_against_measurements": {"summary": "Against measurements on chalcogenide films and glasses, this method's mean error, and its root-mean-square error in a change, were: density 3% low and 4% (32 cases, and 1 with no value); Young's modulus 14% low and 20% (32 cases); index 7% high and 11% (18 cases); dielectric constant κ 4% high and 24% (8 cases, and 2 with no value); Tauc gap 22% low and 29% (27 cases). Over amorphous materials of all sorts, they were 1% high and 2% for 50 bond lengths, and 1% high and 13% for 53 coordination numbers. Between like materials the Tauc gap did no better than predicting no change. There were too few cases to judge dielectric constant κ. No formation energy or thermal conductivity was compared.", "properties": {"density": {"bar": "met", "least_change_taken_as_resolved": "10%"}, "Young's modulus": {"bar": "missed, with an error in a change of 20%, against a bar of 13% and 44% for predicting no change", "least_change_taken_as_resolved": "22%"}, "refractive index": {"bar": "missed, with an error in a change of 11%, against a bar of 3.5% and 22% for predicting no change", "least_change_taken_as_resolved": "13%"}, "mean bond length": {"bar": "missed, with an error in a change of 2.7% among films, against a bar of 2% and 22% for predicting no change", "least_change_taken_as_resolved": "4%"}, "mean coordination number": {"bar": "missed, with an error in a change of 13% (15% among films), against a bar of 10% and 69% for predicting no change", "least_change_taken_as_resolved": "17%"}}, "failed": {"Tauc gap, between like materials": "an error in a change of 29%, against a bar of 9% and 24% for predicting no change"}}, "atoms_in_the_cell": {"Ge": 33, "Se": 57, "Te": 10}, "density_g_per_cm3": 4.282, "youngs_modulus_gpa": 16.516, "mean_coordination": 2.62, "mean_bond_length_angstrom": 2.418, "formation_energy_ev_per_atom": -0.161, "bulk_modulus_gpa": 12.959, "shear_modulus_gpa": 6.413, "failures": [], "structure_from_the_learned_potential": {"cubic_cell_side_angstrom": 14.619, "positions_angstrom": {"Ge": [[1.058, 8.984, 4.918], [0.974, 13.482, 1.793], [5.025, 13.139, 3.261], [11.552, 4.597, 7.725], [8.367, 8.873, 3.35], [4.419, 14.026, 12.772], [3.735, 14.213, 6.526], [9.335, 1.982, 14.404], [9.495, 5.21, 9.066], [5.534, 7.502, 3.215], [10.58, 6.349, 4.623], [13.704, 11.82, 13.288], [10.977, 9.409, 0.436], [13.632, 6.952, 9.851], [11.035, 9.479, 10.717], [7.22, 10.507, 10.78], [8.903, 14.578, 3.537], [9.74, 2.975, 5.21], [3.029, 6.749, 5.76], [1.37, 6.491, 12.623], [7.647, 8.458, 0.055], [4.034, 5.919, 0.337], [14.187, 10.383, 1.792], [5.209, 13.313, 9.048], [13.14, 11.852, 5.196], [9.877, 12.929, 10.347], [4.655, 7.931, 11.861], [1.437, 14.447, 12.604], [2.741, 1.59, 3.592], [2.594, 6.571, 9.292], [8.927, 1.922, 10.453], [13.452, 13.75, 10.312], [10.51, 3.864, 1.799]], "Se": [[5.628, 10.032, 12.475], [11.509, 14.185, 11.645], [2.774, 3.893, 3.011], [7.886, 1.466, 12.59], [2.721, 12.505, 12.116], [1.591, 10.25, 3.003], [5.581, 6.112, 13.126], [3.032, 9.08, 6.259], [7.663, 6.835, 2.243], [10.948, 6.132, 2.27], [9.895, 7.745, 13.791], [11.433, 2.634, 3.575], [3.386, 12.548, 4.858], [4.804, 0.81, 2.675], [5.571, 0.195, 10.854], [6.03, 13.246, 14.335], [8.237, 3.52, 1.224], [2.529, 8.56, 12.601], [4.768, 7.526, 9.548], [9.016, 10.381, 1.577], [3.05, 1.174, 13.646], [2.682, 1.646, 5.982], [10.811, 12.118, 5.646], [8.707, 5.132, 5.39], [6.439, 11.249, 8.7], [2.169, 4.98, 10.979], [12.464, 5.868, 5.9], [10.971, 14.332, 4.772], [11.016, 2.359, 7.09], [12.673, 14.262, 8.135], [7.784, 3.521, 9.095], [13.559, 9.581, 5.802], [11.812, 8.053, 8.861], [2.828, 5.116, 7.454], [8.538, 8.437, 10.578], [5.954, 14.611, 7.22], [10.324, 5.194, 11.298], [7.806, 1.793, 4.592], [0.889, 8.19, 9.03], [8.857, 14.609, 9.021], [11.433, 11.462, 13.866], [1.75, 5.313, 14.617], [6.272, 9.541, 4.224], [8.451, 12.066, 12.05], [12.746, 8.521, 1.789], [2.907, 13.109, 8.466], [3.94, 7.974, 1.56], [0.427, 0.837, 10.737], [11.437, 3.149, 14.349], [0.583, 1.011, 2.824], [5.115, 5.988, 4.962], [14.16, 11.559, 10.964], [10.096, 8.666, 4.915], [14.2, 14.084, 14.138], [10.687, 11.22, 8.996], [1.092, 6.676, 4.386], [0.667, 10.473, 14.328]], "Te": [[4.535, 11.734, 1.108], [14.465, 13.773, 6.423], [8.262, 7.35, 8.223], [11.293, 2.837, 10.931], [13.014, 12.562, 2.596], [13.801, 4.49, 9.015], [7.43, 12.558, 4.186], [13.477, 6.994, 12.463], [9.492, 14.314, 1.003], [5.001, 3.96, 1.709]]}}, "structure_relaxed_by_dft": {"cubic_cell_side_angstrom": 14.689, "positions_angstrom": {"Ge": [[1.021, 9.164, 4.915], [1.099, 13.722, 1.571], [5.164, 13.144, 3.141], [11.539, 4.636, 7.763], [8.197, 8.913, 3.335], [4.399, 14.181, 12.783], [4.032, 14.156, 6.518], [9.339, 2.065, 14.46], [9.528, 5.163, 9.169], [5.328, 7.569, 3.166], [10.412, 6.452, 4.758], [13.75, 12.144, 13.29], [11.095, 9.37, 0.477], [13.733, 6.973, 9.904], [11.315, 9.657, 10.806], [7.31, 10.42, 10.894], [8.971, 14.689, 3.512], [9.711, 3.034, 5.218], [2.902, 6.841, 5.795], [1.356, 6.456, 12.697], [7.814, 8.379, 14.684], [3.947, 5.89, 0.33], [14.278, 10.45, 1.708], [5.333, 13.137, 9.085], [13.344, 12.15, 5.042], [9.955, 12.94, 10.429], [4.647, 7.9, 11.977], [1.405, 0.193, 12.829], [2.965, 1.452, 3.695], [2.598, 6.58, 9.372], [9.033, 1.855, 10.522], [13.555, 13.621, 10.348], [10.339, 4.085, 1.77]], "Se": [[5.68, 9.975, 12.585], [11.605, 14.159, 11.708], [2.677, 3.7, 2.949], [8.034, 1.249, 12.641], [2.542, 12.775, 12.489], [1.602, 10.386, 2.998], [5.487, 6.006, 13.197], [2.988, 9.163, 6.291], [7.478, 6.824, 2.34], [10.707, 6.343, 2.386], [10.083, 7.602, 13.953], [11.344, 2.833, 3.504], [3.589, 12.563, 4.808], [4.772, 0.662, 2.347], [5.71, 14.649, 10.844], [6.043, 13.355, 14.321], [8.103, 3.57, 1.149], [2.519, 8.532, 12.727], [4.8, 7.435, 9.668], [8.975, 10.273, 1.496], [3.311, 1.552, 13.278], [3.365, 1.686, 6.022], [10.984, 12.235, 5.464], [8.61, 5.144, 5.559], [6.432, 11.001, 8.803], [2.13, 4.958, 11.019], [12.351, 6.022, 5.983], [11.013, 14.502, 4.783], [11.101, 2.396, 7.009], [12.723, 14.273, 8.223], [7.851, 3.431, 9.176], [13.68, 9.913, 5.871], [11.96, 8.151, 8.948], [2.805, 5.184, 7.483], [8.701, 8.423, 10.762], [6.252, 14.374, 7.286], [10.427, 5.126, 11.362], [7.808, 1.799, 4.564], [0.935, 8.238, 9.15], [8.977, 14.634, 9.085], [11.473, 11.368, 14.065], [1.703, 5.18, 14.646], [6.076, 9.622, 4.158], [8.509, 12.039, 12.109], [12.784, 8.627, 2.012], [3.04, 13.098, 8.416], [3.726, 7.978, 1.485], [0.336, 0.769, 10.781], [11.357, 3.396, 14.428], [0.802, 0.583, 3.503], [4.932, 6.039, 4.916], [14.203, 11.422, 10.873], [9.845, 8.751, 5.018], [14.598, 0.498, 14.606], [10.682, 11.25, 9.006], [0.944, 6.831, 4.451], [0.555, 10.464, 14.298]], "Te": [[4.823, 11.645, 1.029], [14.474, 14.166, 6.372], [8.358, 7.374, 8.414], [11.406, 2.738, 11.005], [13.23, 12.747, 2.406], [13.832, 4.524, 9.005], [7.544, 12.634, 4.153], [13.535, 6.948, 12.519], [9.502, 14.448, 0.968], [4.955, 4.024, 1.799]]}}, "run_times": ["melt and quench on a learned NEP in LAMMPS, and an anneal on PET-MAD-S 1.6, 6 runs (100 atoms): 1,202 to 1,268 s each on 4 vCPUs (AMD EPYC).", "r²SCAN+rVV10 relaxation in VASP, 6 runs (100 atoms): 616 to 1,146 s each on 16 vCPUs (AMD EPYC, Intel Xeon).", "r²SCAN response to a field in VASP, 4 runs (100 atoms): 1,023 to 2,143 s each on 16 vCPUs (AMD EPYC, Intel Xeon).", "r²SCAN+rVV10 force constants in VASP, 4 runs (100 atoms): 356 to 589 s each on 16 vCPUs (AMD EPYC, Intel Xeon).", "r²SCAN+rVV10 elastic constants in VASP, 6 runs (100 atoms): 783 to 1,542 s each on 16 vCPUs (AMD EPYC).", "HSE06 levels in VASP, 4 runs (100 atoms): 169 to 218 s each on 16 vCPUs (AMD EPYC, Intel Xeon).", "r²SCAN optical spectrum in VASP, 4 runs (100 atoms): 468 to 1,032 s each on 16 vCPUs (AMD EPYC, Intel Xeon)."]}